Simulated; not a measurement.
{"formula": "TlSbS2", "space_group": "P-1", "property": "the electronic and static permittivities, Born charges and optical vibrations at Γ", "method": {"name": "the dielectric response, starting from the crystal as relaxed in HSEsol", "program": "our DFT code", "run_in": "HSEsol", "by_quantity": ["birefringence: HSEsol, of the electrons alone, at long wavelengths; in size", "refractive index: HSEsol, of the electrons alone, at long wavelengths"], "in_general": "Perturbation theory gives the electronic permittivity and, except in most magnets, the Born charges. Where it can't take the ground state's functional, another stands in. Harmonic vibrations give the ions' part. Against measurements, r²SCAN's electronic permittivity was typically 5% off (HSE06's 2%), at worst 31% high or 66% low, and the top frequency 3%. Across 120 crystals, r²SCAN's static permittivity was typically 4% off below 20, and 21% above. Our DFT code gives the electrons' response and force constants. A repeat uses VASP. Our own scripts take slopes where runs give only forces or Berry phases, impose symmetry and sum rules, find the modes, and apply Gonze and Lee's formulas.", "caveats": ["Our DFT code calculated the response to a field and the vibrations at Γ by perturbation theory in HSEsol, for the relaxed crystal. The force constants come from a coarser k-mesh than usual, and are corrected by the change that r²SCAN shows between the two. The field's k-mesh was a little too coarse. So the response is corrected by two thirds of the change that r²SCAN shows from that mesh to a converged one, since HSE06's electronic permittivity changed by about that share in our tests."]}, "structure": {"cell": {"a": 6.131, "b": 6.329, "c": 11.668, "alpha": 101.75, "beta": 97.33, "gamma": 104.59}, "sites": [["Tl", "2i", 0.0633, 0.3068, 0.1646], ["Tl", "2i", 0.3998, 0.7182, 0.5835], ["Sb", "2i", 0.1025, 0.2169, 0.6569], ["Sb", "2i", 0.4634, 0.787, 0.0921], ["S", "2i", 0.0866, 0.1805, 0.406], ["S", "2i", 0.1361, 0.2145, 0.8817], ["S", "2i", 0.4856, 0.8119, 0.862], ["S", "2i", 0.4969, 0.784, 0.3257]], "relaxed_in": "HSEsol", "starting_structure": "a measured one from the Crystallography Open Database"}, "values": {"electronic_permittivity": 8.97, "static_permittivity": 59.5, "refractive_index": 2.995, "birefringence": 0.571, "lowest_optical_vibration_at_Γ_in_cm⁻¹": 27, "highest_vibration_at_Γ_without_the_longitudinal_shift_in_cm⁻¹": 346, "highest_vibration_at_Γ_with_the_longitudinal_shift_in_cm⁻¹": 359}, "notes_on_the_results": {"notes": ["Our DFT code calculated the response to a field and the vibrations at Γ by perturbation theory in HSEsol, for the relaxed crystal. The force constants come from a coarser k-mesh than usual, and are corrected by the change that r²SCAN shows between the two. The field's k-mesh was a little too coarse. So the response is corrected by two thirds of the change that r²SCAN shows from that mesh to a converged one, since HSE06's electronic permittivity changed by about that share in our tests. Uncorrected, its mean is 8.76.", "Electronic permittivity ε∞, with the ions held: principal values of 7.66, 8.10 and 11.15, with a mean of 8.97. Well below the gap and above the vibrations, the mean gives a refractive index of 2.995, and the birefringence is 0.571.", "Born charges in e, as means over directions, with their range over an element's sites: Tl +2.26, Sb +3.36 to +3.60, S −3.04 to −2.71.", "Static permittivity, with the ions free and the cell held: principal values of 14.6, 19.1 and 145, with a mean of 59.5. Of the 50.5 that the ions add to the mean, 19.9 comes from the vibration at 27 cm⁻¹ (kinetic energy 49% Tl, 38% Sb and 12% S), 8.83 from that at 105 cm⁻¹ (67% S and 29% Sb) and 7.36 from that at 51 cm⁻¹ (48% Tl, 27% Sb and 25% S). The polar vibrations' mean frequency, weighted by what each adds and taken over inverse squares, is 38 cm⁻¹.", "Optical vibrations at Γ, without the longitudinal shift, run from 27 to 346 cm⁻¹, and number 45. The lowest one's kinetic energy is 49% Tl, 38% Sb and 12% S, and the highest one's 82% S and 18% Sb. With the field that a long polar wave brings, the highest frequency in any direction is 359 cm⁻¹."]}, "run_times": {"this_calculation": ["Our DFT code, HSEsol DFPT Γ-point phonons with their ground state (16 atoms, 12 k-points): 29 min on 32 vCPUs (AMD EPYC).", "Our DFT code, r²SCAN DFPT Γ-point phonons with their ground state, 2 runs (16 atoms): 5.5 min (12 k-points) and 9.5 min (40 k-points) on 16 vCPUs.", "Our DFT code, HSEsol single point (16 atoms, 18 k-points): 2.4 min on 16 vCPUs (Intel Xeon).", "Our DFT code, HSEsol DFPT permittivity and Born charges with their ground state, 2 runs (16 atoms): 14 min (18 k-points) and 38 min (50 k-points) on 32 vCPUs.", "Our DFT code, r²SCAN DFPT permittivity and Born charges with their ground state, 3 runs (16 atoms): from 60 s (18 k-points) to 5.3 min (40 k-points, 256-point k-mesh for the field's response in a reduced basis) on 16 vCPUs (AMD EPYC), summing to 8.4 min.", "Together these used 50 vCPU-hours."]}}